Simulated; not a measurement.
{"formula": "PdAl2", "space_group": "Fm-3m", "property": "shifts of the vibrations at Γ with pressure", "method": {"name": "harmonic modes at Γ, from force constants by perturbation theory in r²SCAN, in cells with 2% less and more volume, with the shape and atoms relaxed", "program": "The DFT code, with our own scripts for the modes and their slopes", "known_error": "In our only test on a metal, Sb, the slope was nearly twice the measured one, while in 14 insulators without moments, half of 62 measured slopes, all under 10 cm⁻¹ per GPa, were met within 0.4."}, "notes": ["A Grüneisen parameter is −d ln ν/d ln V, and a slope is that times the frequency over the bulk modulus, both at zero pressure and 0 K.", "In our tests on 20 non-magnetic metals in r²SCAN, 1.5 times the k-points along each axis changed the highest line's Grüneisen parameter by 3% or less in 18, and by 10 and 14% in the other two.", "In our tests, two codes' Grüneisen parameters differed by up to 0.15 for lines above 170 cm⁻¹, and mostly by up to 0.4 for those from 90 to 150, and none under 90 was compared.", "The k-points can move a metal's low modes far: in our tests a denser mesh raised one by half in one metal, and made a large imaginary one real in another."], "caution": "Some of these results are doubtful; see the notes after them.", "values": {"highest_mode_slope_cm-1_per_GPa": 4.7, "highest_mode_gruneisen_parameter": 2.02, "least_gruneisen_parameter_of_modes_from_50_cm-1": 2.02, "modes": [{"frequency_cm-1": 241, "symmetry": "T1u", "allowed_in": "infrared", "gruneisen_parameter": 2.11, "slope_cm-1_per_GPa": 4.2, "kinetic_energy_and_motion": "Al 66%, Pd 34%"}, {"frequency_cm-1": 279, "symmetry": "T2g", "allowed_in": "Raman", "gruneisen_parameter": 2.02, "slope_cm-1_per_GPa": 4.7, "kinetic_energy_and_motion": "Al 100%"}], "bulk_modulus_GPa": 120}, "structure": {"cell": {"a": 5.902}, "sites": [["Pd", "4a", 0, 0, 0], ["Al", "8c", 0.25, 0.25, 0.25]], "relaxed_in": "r²SCAN", "starting_structure": "a calculated one from the Materials Project"}, "ground_state": {"method": "r²SCAN", "program": "dft", "energy_above_hull_meV_per_atom": 39, "magnetic_order": "none"}, "notes_on_the_results": {"notes": ["If it's really a metal, free electrons largely hide the infrared lines.", "A separate calculation of its harmonic spectrum, by frozen waves, found no imaginary mode at its own wavevectors."]}, "run_times": {"this_property": ["r²SCAN relaxation in a fixed cell, 3 runs (3 atoms, 16×16×16 k-mesh, 1 step): 6 to 8 s each on 4 vCPUs (AMD EPYC), summing to 21 s.", "r²SCAN DFPT Γ-point phonons with their ground state, 3 runs (3 atoms, 16×16×16 k-mesh): 37 to 43 s each on 16 vCPUs (AMD EPYC), summing to 2.0 min.", "Together these used 34 vCPU-minutes."]}}